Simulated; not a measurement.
{"formula": "Hf2MnRh", "space_group": "Fm-3m", "property": "optical response and colour of a metal", "method": {"name": "r²SCAN", "program": "dft", "known_error": "In our tests on 21 metals, its reflectance near 633 nm missed the measured one by 4 percentage points in the median, but by 19 to 28 in copper, TiN and AuAl₂, and in an earlier test by 38 in VN."}, "notes": ["The spectrum is that of independent particles, without local fields or spin–orbit coupling. The free electrons' damping isn't calculated, but taken as 0.1 eV. The transitions between bands are smeared by 0.1 eV, and their lifetimes, which would smooth peaks and dips, are left out.", "A reflectance is a flat surface's at normal incidence, and the colour is that of its mirror reflection in daylight. They and ε are means over polarisations. The film is free-standing and has that mean ε, and the sunlight is AM1.5G. The sphere is far smaller than the wavelength, and a value for a range is a mean over photon energy.", "The lowest plasmon is taken as the first energy at which ε₁ rises through zero with an ε₂ under 2, or under 5 if that zero is sharp. The strongest peak of energy loss can lie far higher. Over 8 eV ε₁ often grazes zero, so the plasmon can be many eV wide, and another zero could have counted. Its energy hasn't been tested against measurement."], "values": {"unscreened_plasma_energy_of_free_electrons_eV": 2.56, "lowest_plasmon_eV": 13.76, "interband_onset_eV": null, "reflectance_percent": {"450 nm": 51, "550 nm": 51, "633 nm": 54, "650 nm": 54}, "permittivity_at_633_nm": {"ε1": 4.3, "ε2": 25}, "interband_ε2": {"0.5 eV": 62, "0.75 eV": 41, "1 eV": 33, "1.25 eV": 34, "1.5 eV": 30, "2 eV": 24, "3 eV": 19, "5 eV": 11}, "colour_CIELAB": {"L*": 77, "a*": 2, "b*": 1, "C*": 3}, "sunlight_absorbed_by_an_opaque_piece_percent": 44, "daylight_through_a_10_nm_film_percent": 21, "absorption_of_a_small_sphere_in_water_um2_per_um3": {"400 to 700 nm": 12, "700 to 1350 nm": 4.4}, "mean_interband_ε2_from_800_to_2500_nm": 38}, "structure": {"cell": {"a": 6.396}, "sites": [["Hf", "8c", 0.25, 0.25, 0.25], ["Mn", "4a", 0, 0, 0], ["Rh", "4b", 0.5, 0.5, 0.5]], "relaxed_in": "r²SCAN", "starting_structure": "a calculated one from the Open Quantum Materials Database"}, "ground_state": {"method": "r²SCAN", "program": "dft", "energy_above_hull_meV_per_atom": 64, "magnetic_order": "none"}, "notes_on_the_results": {"notes": ["The mean ε₁ first rises through zero at 0.69 eV, but with an ε₂ of 48 that is too damped to count as a plasmon. The lowest zero that is sharp, or has little loss, is the plasmon at 13.76 eV.", "Up to 8 eV, the mean ε₂ of the transitions between bands has a local peak of 16 at 5.9 eV. It is already over 1 at 0.3 eV, the lowest energy that is looked at, so no onset is given. A clear window, in which it stays under 1 just above the plasmon, is looked for only where the plasmon lies under 5 eV.", "Between 0.5 and 5 eV, a small sphere of it in water absorbs with its most prominent peak at 4.58 eV, where its cross-section for each volume is 53 μm² per μm³ and ε is −1.1 + 8.7i. The sphere's plasmon needs ε₁ near −3.5 and a small ε₂.", "The remaining notes are on the crystal's structure and ground state.", "Another structure of this formula, one from OQMD in space group P4/mmm, lies 60 meV per atom below the crystal."]}, "run_times": {"this_property": ["r²SCAN single point with independent-particle optics (4 atoms, 1,024 k-points, 84 bands, k·p interpolation between the k-points): 27 s on 4 vCPUs (Intel Xeon)."]}}